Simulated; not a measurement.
{"formula": "Ca3Cr2O7", "space_group": "I4/mmm", "property": "magnetocrystalline anisotropy and orbital moments", "method": {"name": "r²SCAN with spin–orbit coupling, in the projected form, by second variation", "program": "dft", "known_error": "Our tests hardly cover such a crystal, and so don't give its error. r²SCAN has no unique form for spins that can tilt. On 60 random magnets with small cells, in the DFT code but with older PAW data and coarser k-meshes, the spin–orbit part in its multicollinear form, which we trust less, differed from the projected form's by a median of 21%, and had the other sign for 6. In the projected form, second variation came within 10% of self-consistent runs for 56 of the 58 of those that had both."}, "notes": ["These values belong to the calculated collinear order, which may well not be the real one, and another order would have others.", "The anisotropy is for 0 K, and includes the dipolar energy. We haven't tested the orbital moments against measurements.", "An element's sites are numbered as they come in the structure.", "The remaining notes are on the crystal's structure and ground state.", "r²SCAN+U can choose the wrong magnetic order, or give one to a crystal that really has none."], "caution": "Some of these results are doubtful; see the notes after them.", "structure": {"cell": {"a": 3.781, "c": 18.906}, "sites": [["Ca", "2a", 0, 0, 0], ["Ca", "4e", 0, 0, 0.1821], ["Cr", "4e", 0, 0, 0.401], ["O", "2b", 0, 0, 0.5], ["O", "4e", 0, 0, 0.3024], ["O", "8g", 0, 0.5, 0.0973]], "relaxed_in": "r²SCAN+U (U = 1 eV on Cr)", "starting_structure": "a guess, made by putting other elements into a known structure and scaling its cell"}, "values": {"anisotropy_constant_MJ_per_m3": 0.11, "anisotropy_energy_meV_per_magnetic_atom": 0.045, "easy_axis": "c", "direction_is_clear_of_the_known_error": false, "orbital_moments_μB": {"spins along c": {"Cr": -0.032, "O1": 0.004, "O2": 0.003}, "spins along [110]": {"Cr": -0.026, "O1": 0.0, "O2": -0.001}}}, "ground_state": {"method": "r²SCAN+U", "program": "dft", "energy_above_hull_meV_per_atom": 56, "magnetic_order": "antiferromagnetic", "kind_of_order_is_decided_in_this_method": false}, "notes_on_the_results": {"notes": ["In the calculated order, spins are parallel out to 3.74 Å, and opposed in all of the Cr–Cr pairs at 3.78 Å and in all at 5.32 Å. The real crystal's pattern can be another.", "These values may be far off, even in sign, since it is an insulator whose Cr has 2 of one spin's d orbitals, and none of the other's, over 80% full.", "Spin–orbit coupling is added to the collinear state by second variation. In r²SCAN the spin moments within atomic spheres are Cr ±1.56, O1 ±0.09, O2 ±0.04 μB. This calculation leaves out the U, so its moments and gap differ from the ground state's. Without spin–orbit coupling, and on a rough k-mesh, the gap is about 0.3 eV.", "The easiest direction comes out as c. Spins along [110] cost 0.045 meV per magnetic atom more, and along [1 −1 0], the hardest, 0.046. The barrier between the first two is K = 0.107 MJ/m³. K is less than semilocal functionals usually miss by in an insulator, so which direction is easier isn't settled. The order has less symmetry than the crystal, and this is for the domain whose spins are reversed by the shortest step along [1 −1 1] and kept by that along [111].", "In meV per magnetic atom, the energy along [110] less that along c is made of +0.0394 from spin–orbit coupling in second variation and +0.0056 from the dipolar fields between the atoms (without a sample's shape). Half the change in each element's spin–orbit energy is Ca −0.0005, Cr +0.0289, O +0.0105. That splits what two elements cause together equally between them, and would add up to the first part if second order were exact.", "Orbital moments are means over a site's atoms, projected on orthogonalised (Löwdin) atomic orbitals, in second variation, and positive where parallel to the atom's spin.", "The dipolar part is summed over the spin density of the run without spin–orbit coupling. It leaves out each atom's field on itself, taking an atom to be all the points that lie nearest to it. With touching spheres as the atoms, it would be +0.0049 meV per magnetic atom, in place of +0.0056.", "In its projected form, r²SCAN sees the spin density only along the direction that is being tested, so a tilt of the spins away from that direction has no exchange field.", "By the DFT code's own check, the state without spin–orbit coupling may be unstable. No lower one was sought, and it could have another anisotropy.", "The finest k-mesh has 600 points, with a smearing of 0.05 eV. The directions are compared by their free energies at that smearing. The PAW data and the cutoff, of 594 eV, are the defaults of the DFT code.", "The remaining notes are on the crystal's structure and ground state.", "Another structure of this formula, one from Alexandria in space group Cmc2_1, lies 21 meV per atom below the crystal.", "The magnetic order is undecided, since a last start reached a state below the one that is given, and no other orders were tried there.", "Relaxed from bonds that are long and short in turn from ion to ion, which the starting structure's symmetry forbids, the crystal reaches a state with parallel spins that lies 61 meV per Cr below the state that is given, with a gap of about 0.5 eV. That shifts atoms by up to 0.36 Å, and the gain includes any tilts or other moves that come with it. So it would distort, and the values are the undistorted crystal's.", "In our tests on oxides of tetravalent or pentavalent Cr, so narrow a gap in r²SCAN with a U was typically a quarter of HSE06's. So it may be several times too narrow, though the only one that we could set against measurement was too wide."]}, "run_times": {"this_property": ["r²SCAN single point (24 atoms, 75 k-points, spin-polarised): 44 s on 4 vCPUs (Intel Xeon).", "NumPy and SciPy, dipolar sum over the spin density: 12 s on 4 vCPUs (Intel Xeon).", "r²SCAN single point with force-theorem magnetic anisotropy, continued from the converged state (24 atoms, 75 k-points, 600-point k-mesh for the non-self-consistent bands, spin-polarised): 8.8 min on 4 vCPUs (Intel Xeon).", "Together these used 39 vCPU-minutes."]}}